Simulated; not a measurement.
{"formula": "Ca2Pd2Bi3", "space_group": "C2/m", "property": "optical response and colour of a metal", "method": {"name": "r²SCAN+rVV10", "program": "dft", "known_error": "In our tests on 21 metals, its reflectance near 633 nm missed the measured one by 4 percentage points in the median, but by 19 to 28 in copper, TiN and AuAl₂, and in an earlier test by 38 in VN."}, "notes": ["The spectrum is that of independent particles, without local fields or spin–orbit coupling. The free electrons' damping isn't calculated, but taken as 0.1 eV. The transitions between bands are smeared by 0.1 eV, and their lifetimes, which would smooth peaks and dips, are left out.", "A reflectance is a flat surface's at normal incidence, and the colour is that of its mirror reflection in daylight. They and ε are means over polarisations. The film is free-standing and has that mean ε, and the sunlight is AM1.5G. The sphere is far smaller than the wavelength, and a value for a range is a mean over photon energy.", "The lowest plasmon is taken as the first energy at which ε₁ rises through zero with an ε₂ under 2, or under 5 if that zero is sharp. The strongest peak of energy loss can lie far higher. Over 8 eV ε₁ often grazes zero, so the plasmon can be many eV wide, and another zero could have counted. Its energy hasn't been tested against measurement."], "structure": {"cell": {"a": 11.062, "b": 4.356, "c": 7.87, "beta": 110.23}, "sites": [["Ca", "4i", 0.3495, 0, 0.1957], ["Pd", "4i", 0.349, 0, 0.7676], ["Bi", "2a", 0, 0, 0], ["Bi", "4i", 0.1249, 0, 0.453]], "relaxed_in": "r²SCAN+rVV10", "starting_structure": "a calculated one from the Alexandria database"}, "values": {"unscreened_plasma_energy_of_free_electrons_eV": 3.93, "least_unscreened_plasma_energy_over_polarisations_eV": 3.37, "polarisation_of_plasmon_and_onset": "in the direction in which the crystal conducts best", "lowest_plasmon_eV": 11.33, "interband_onset_eV": null, "reflectance_percent": {"450 nm": 47, "550 nm": 54, "633 nm": 57, "650 nm": 57}, "permittivity_at_633_nm": {"ε1": -4.1, "ε2": 18}, "interband_ε2": {"0.5 eV": 55, "0.75 eV": 46, "1 eV": 33, "1.25 eV": 27, "1.5 eV": 23, "2 eV": 17, "3 eV": 11, "5 eV": 6.7}, "plasmonic_quality_−ε1/ε2_at_633_nm": 0.23, "colour_CIELAB": {"L*": 79, "a*": 0, "b*": 7, "C*": 7}, "sunlight_absorbed_by_an_opaque_piece_percent": 42, "daylight_through_a_10_nm_film_percent": 29, "width_of_hyperbolic_range_eV": 0.0, "absorption_of_a_small_sphere_in_water_um2_per_um3": {"400 to 700 nm": 19, "700 to 1350 nm": 5.6}, "mean_interband_ε2_from_800_to_2500_nm": 36}, "ground_state": {"method": "r²SCAN+rVV10", "program": "dft", "energy_above_hull_meV_per_atom": 131, "magnetic_order": "none"}, "notes_on_the_results": {"notes": ["The free electrons' plasma energy is 3.93 eV (4.4 at 48° from c, 3.9 along b and 3.4 at 27° from a). The plasmon is given for light polarised in the direction in which the crystal conducts best. With the transitions between bands, the lowest plasmon lies at 11.33 eV, where that polarisation's ε₁ rises through zero and ε₂, with the free electrons' part, is 0.87.", "For light polarised in the direction in which the crystal conducts best, the ε₂ of the transitions between bands is already over 1 at 0.3 eV, the lowest energy that is looked at, so no onset is given. A clear window, in which it stays under 1 just above the plasmon, is looked for only where the plasmon lies under 5 eV.", "At 633 nm, by axis, ε is −11 + 18i nearly perpendicular to the ab plane, −0.75 + 19i at 8° from a and −0.08 + 16i along b. Depending on the polarisation, the reflectance runs from 51 to 66%, a contrast of 16 points by the unrounded values.", "The absorption of a small sphere of it in water has no strong, clear peak between 0.5 and 5 eV, but rises to 81 μm² per μm³ by 5 eV. The sphere's plasmon needs ε₁ near −3.5 and a small ε₂.", "From 2.64 eV to 3.41 eV, ε₁ is negative for one polarisation and positive for another, and that is the widest of several such stretches. But to count as hyperbolic it has to be larger in size than ε₂ in both, and no such range is 0.05 eV wide. Within that stretch it comes nearest at 2.92 eV, where ε is −4.7 + 9.6i at 46° from c and 2.7 + 11i at 26° from a."]}, "run_times": {"this_property": ["r²SCAN+rVV10 single point with independent-particle optics (7 atoms, 400 k-points, 200-point k-mesh for the optics, 122 bands, k·p interpolation between the k-points): 43 s on 16 vCPUs (Intel Xeon)."]}}